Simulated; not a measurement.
{"formula": "Mn3(SeO3)3·H2O", "space_group": "P-1", "property": "a calculation that gave no result", "of": {"calculation": "magnetocrystalline anisotropy", "settings": {"functional": "r2SCAN", "self-consistent": false}}, "method": {"name": "magnetocrystalline anisotropy, for the crystal as relaxed in r²SCAN+U (U = 1.7 eV on Mn)", "program": "dft"}, "notes": ["The remaining notes are on the crystal's structure and ground state.", "In our tests on oxides of divalent Mn or Ni, the gap in r²SCAN with a U was mostly too narrow, by up to 1.8 eV.", "r²SCAN+U can choose the wrong magnetic order, or give one to a crystal that really has none."], "structure": {"cell": {"a": 8.317, "b": 8.334, "c": 9.012, "alpha": 65.57, "beta": 68.66, "gamma": 68}, "sites": [["Mn", "1a", 0, 0, 0], ["Mn", "1h", 0.5, 0.5, 0.5], ["Mn", "2i", 0.0358, 0.6569, 0.7984], ["Mn", "2i", 0.1705, 0.304, 0.578], ["H", "2i", 0.1364, 0.9687, 0.2959], ["H", "2i", 0.1946, 0.0465, 0.396], ["Se", "2i", 0.2115, 0.5744, 0.2182], ["Se", "2i", 0.3312, 0.8367, 0.6891], ["Se", "2i", 0.3364, 0.2184, 0.8984], ["O", "2i", 0.0574, 0.4449, 0.3353], ["O", "2i", 0.0662, 0.7767, 0.2387], ["O", "2i", 0.1457, 0.8185, 0.8559], ["O", "2i", 0.1525, 0.0779, 0.2959], ["O", "2i", 0.1551, 0.3856, 0.9584], ["O", "2i", 0.2518, 0.0457, 0.946], ["O", "2i", 0.2675, 0.0474, 0.5513], ["O", "2i", 0.2939, 0.7028, 0.6097], ["O", "2i", 0.3195, 0.497, 0.3717], ["O", "2i", 0.3579, 0.3053, 0.6844]], "relaxed_in": "r²SCAN+U (U = 1.7 eV on Mn)", "starting_structure": "a measured one from the Crystallography Open Database"}, "ground_state": {"method": "r²SCAN+U", "program": "dft", "energy_above_hull_meV_per_atom": 0, "magnetic_order": "antiferromagnetic"}, "notes_on_the_results": {"notes": ["The anisotropy is not settled, since the spins' response to spin–orbit coupling comes out unstable. An unstable response may be the method's fault, or the calculated collinear order may be no minimum."]}, "run_times": {"this_calculation": ["r²SCAN single point with force-theorem magnetic anisotropy, stopped by an error, 2 runs (72 atoms, 12 k-points, spin-polarised): 4.8 to 5.7 min each on 16 vCPUs (AMD EPYC).", "r²SCAN single point with force-theorem magnetic anisotropy, stopped by an error (72 atoms, 12 k-points, spin-polarised): 4.8 min on 32 vCPUs (AMD EPYC).", "Together these used 5.4 vCPU-hours."]}}